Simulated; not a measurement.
{"formula": "Ba2AgSn3", "space_group": "Fmmm", "property": "plasma frequency and Fermi velocity", "method": {"name": "r²SCAN", "program": "The DFT code and BoltzTraP2 26.3.1", "known_error": "In our tests on 28 metals, its plasma frequencies missed the measured ones by 13% in the median and were mostly too high, most of all in the magnets Fe and FeSn, at 1.7 and 2.6 times the measured."}, "notes": ["BoltzTraP2 interpolated the bands from 251 irreducible k-points. The sums over the Fermi surface are at 300 K, without spin–orbit coupling. The plasma frequency is Drude's, unscreened. All electrons are taken to have one mean free path λ, which isn't calculated. Correlations that make electrons heavier are left out."], "caution": "Some of these results are doubtful; see the notes after them.", "values": {"plasma_frequency_eV": 1.23, "rms_fermi_velocity_1e5_m_per_s": 2.85, "resistivity_times_mean_free_path_1e-16_ohm_m2": 101, "lowest_plasma_frequency_eV": 0.93, "highest_plasma_frequency_eV": 1.57, "resistivity_times_mean_free_path_along_best_axis_1e-16_ohm_m2": 64.9, "resistivity_times_mean_free_path_along_worst_axis_1e-16_ohm_m2": 225}, "structure": {"cell": {"a": 9.663, "b": 10.158, "c": 16.687}, "sites": [["Ba", "8f", 0.25, 0.25, 0.25], ["Ba", "8h", 0, 0.2444, 0], ["Ag", "8i", 0, 0, 0.3332], ["Sn", "8i", 0, 0, 0.1695], ["Sn", "16n", 0.2438, 0, 0.4152]], "relaxed_in": "r²SCAN", "starting_structure": "a calculated one from the Open Quantum Materials Database"}, "ground_state": {"method": "r²SCAN", "program": "dft", "energy_above_hull_meV_per_atom": 0, "magnetic_order": "none"}, "notes_on_the_results": {"notes": ["The plasma frequency is 1.57 eV along a, 1.10 along c and 0.93 along b, with a root mean square of 1.23. On their own k-mesh, these sums have 0.24 states per eV and atom at the Fermi level.", "The resistivity times λ is 64.9 × 10⁻¹⁶ Ω m² along a, 101 along c and 225 along b, with a harmonic mean of 101.", "In this method it has few carriers, whose number rests on a slight overlap of the bands, so these figures are only rough."]}, "run_times": {"this_property": ["r²SCAN single point with band energies, 5 runs (12 atoms, 128 k-points): from 13 s (bands at 42 k-points) to 36 s (bands at 320 k-points) on 16 vCPUs (AMD EPYC), summing to 2.1 min.", "BoltzTraP2, band interpolation and Boltzmann transport, 3 runs (12 atoms): from 3 s (7 bands, 42 irreducible k-points) to 4 s (7 bands, 251 irreducible k-points) on 4 vCPUs (AMD EPYC), summing to 11 s.", "Together these used 35 vCPU-minutes."]}}